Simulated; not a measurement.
{"material": "FeAl₆ with Ag on 1 of 4 Fe sites and In on 5 of 24 Al sites", "family": "alloyed compounds of solder joints and wire bonds", "design": {"compound": "FeAl6", "pad_additive": "Ag", "pad_percent": 20, "solder_additive": "In", "solder_percent": 20}, "method": "r²SCAN with PAW at 550 eV and 0.25 eV of Methfessel–Paxton smearing, on a k-mesh that stands for a block about 54 Å wide (80 Å for cells of up to eight atoms). The cell and atoms are relaxed within their starting symmetry, from a measured structure or a listed one that a learned potential may have relaxed. Additives sit where the learned potential PET-MAD, by relaxing candidates, finds them lowest. The elements and rivals were relaxed beforehand in the same way. Where a crystal has no moments and its bands overlap by under 0.4 eV, its gap is given too, in r²SCAN and HSE06, without spin–orbit coupling.", "check_against_measurements": {"summary": "For plain compounds the change of volume passed its check against diffraction, where differences between two missed by 1.6 percentage points (root mean square, 106 crystals), or 2.1 for those of Fe and Co (19). So did an additive's effect on it in alloys without Fe or Co, missing by 0.8 in 10 series. The heat was compared with calorimetry on 52 crystals, and on 11 additions, whose effects it missed by 3.7 kJ for each mole of atoms, against a bar of 2.5, and the energy above rivals is unchecked.", "properties": {"change of volume": {"bar": "missed, with an error in an additive's effect of 1.01 percentage points in alloys with Fe or Co, the only ones that missed, against a bar of 1 and 1.7 for predicting no change", "least_change_taken_as_resolved": "2.2 percentage points"}, "heat of reaction": {"bar": "missed, with an error in a change of 11 kJ for each mole of atoms, against a bar of 8 and 27 for predicting no change", "least_change_taken_as_resolved": "11.1 kJ/mol of atoms"}}}, "no_result": "The electrons did not reach self-consistency.", "run_times": ["search of arrangements with the learned potential PET-MAD (28 atoms): 283 s on 16 vCPUs (AMD EPYC).", "a step, with no result: 3,214 s on 16 vCPUs (AMD EPYC)."]}